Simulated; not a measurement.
{"formula": "Hf2Ir3Sn2", "space_group": "R3m", "property": "Bader charges", "method": {"name": "r²SCAN, with Bader's analysis of the density", "program": "our DFT code", "known_error": "In our tests on over 100 crystals, our DFT code's and VASP's mean charges of an element differed by 0.01 e in the median, and by about 0.3 e at most, in perchlorates, where our DFT code's match a calculation with all the electrons."}, "notes": ["Sites are numbered by element in the order of the structure's list, and are given only where an element's atoms differ by 0.05 e or more.", "A Bader charge is not an oxidation state: in a salt it's usually smaller, and in an alloy it also counts how the atoms share the space.", "Our own script averages the atoms' charges, and gives any maximum of the density on a bond between two like atoms of a non-metal or metalloid to those atoms.", "Electrons between the atoms, as in an electride, count as an atom's unless the density has a maximum there.", "The values leave out spin–orbit coupling.", "The remaining notes are on the crystal's structure and ground state.", "The magnetic orders were compared without spin–orbit coupling, which is strong on Ir, and can change which is lowest."], "caution": "The crystal's structure or ground state is in some doubt; see the notes after the results.", "structure": {"cell": {"a": 4.527, "c": 22.179}, "sites": [["Hf", "3a", 0, 0, 0], ["Hf", "3a", 0, 0, 0.4935], ["Ir", "3a", 0, 0, 0.1225], ["Ir", "3a", 0, 0, 0.6214], ["Ir", "3a", 0, 0, 0.8727], ["Sn", "3a", 0, 0, 0.2513], ["Sn", "3a", 0, 0, 0.744]], "relaxed_in": "r²SCAN", "starting_structure": "a calculated one, made by putting other elements into a structure from the Materials Project or the Crystallography Open Database and relaxing it with the learned potential PET-OMat"}, "values": {"mean_charges_e": {"Hf": 1.8, "Ir": -1.53, "Sn": 0.5}, "charges_of_unlike_sites_e": {"Ir1": -1.74, "Ir2": -1.68, "Ir3": -1.18, "Sn1": 0.63, "Sn2": 0.38}, "mean_basin_volumes_Å3": {"Hf": 13.3, "Ir": 22.6, "Sn": 18.5}}, "ground_state": {"method": "r²SCAN", "program": "our DFT code", "energy_above_hull_meV_per_atom": 77, "magnetic_order": "ferromagnetic"}, "notes_on_the_results": {"notes": ["The remaining notes are on the crystal's structure and ground state.", "DFT often gives a metal weak moments that the real one lacks, so this one's may not be real."]}, "run_times": {"this_property": ["Our DFT code, r²SCAN single point with Bader charges (7 atoms, 864 k-points, spin-polarised): 43 s on 16 vCPUs (AMD EPYC)."]}}